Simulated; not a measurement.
{"formula": "TlMgRu2O8", "space_group": "C2/m", "property": "band gap", "method": {"name": "HSE06, without phonons or spin–orbit coupling", "program": "dft", "known_error": "In our tests HSE06 and r²SCAN disagreed on which magnets are half-metals, as on Co₂MnSi and Co₂FeSi, and we have no test of one spin's gap against measurement."}, "notes": ["HSE06 exaggerates a metal's splitting of the spins, and can make a half-metal of one that really has no such gap, or no moments.", "The calculation keeps the crystal's symmetry, so it could miss a gap that needs orbitals or charges to order, or atoms to pair.", "Spin–orbit coupling, which is left out, can open a gap in a partly filled 4d or 5d shell.", "An atomic sphere holds only a third to three quarters of a 4d or 5d ion's spin.", "The remaining notes are on the crystal's structure and ground state.", "Without a U, r²SCAN can turn an insulating oxide or halide with moments into a metal.", "The magnetic orders were compared without spin–orbit coupling, which is strong on Ru, and can change which is lowest.", "r²SCAN can give a metal moments that are too large, or that the real one lacks, and can choose the wrong order."], "structure": {"cell": {"a": 8.714, "b": 5.79, "c": 7.8, "beta": 94.96}, "sites": [["Tl", "2a", 0, 0, 0], ["Mg", "2c", 0, 0, 0.5], ["Ru", "4i", 0.3791, 0, 0.7098], ["O", "4i", 0.2343, 0, 0.5419], ["O", "4i", 0.3154, 0, 0.9134], ["O", "8j", 0.0107, 0.2476, 0.3084]], "relaxed_in": "r²SCAN", "starting_structure": "a calculated one from the Alexandria database"}, "values": {"band_gap_eV": 0.0, "gap_of_one_spin_eV": 2.83, "sizes_of_the_largest_moments_within_atomic_spheres_μB": {"Ru": 0.62, "O": 0.18}}, "ground_state": {"method": "r²SCAN", "program": "dft", "energy_above_hull_meV_per_atom": 124, "band_gap_eV": 0.0, "band_gap_with_spin_orbit_eV": 0.0, "magnetic_order": "ferromagnetic"}, "notes_on_the_results": {"notes": ["It is a half-metal in HSE06: the minority spin has a gap of 2.83 eV, with the Fermi level about 1.8 eV above the gap's lower edge.", "In r²SCAN it is a half-metal too."]}, "run_times": {"this_property": ["HSE06 single point with band energies, 2 runs (12 atoms, 75 k-points, bands at 15 k-points, spin-polarised): 31 s to 2.0 min each on 16 vCPUs.", "PBEsol+U single point, 4 runs (12 atoms, 18 k-points, spin-polarised): 9 to 13 s each on 4 vCPUs (Intel Xeon), summing to 40 s.", "PBEsol+U search for the lowest filling of the orbitals (12 atoms, 18 k-points, spin-polarised, light settings): 2.3 min on 4 vCPUs (Intel Xeon).", "Together these used 52 vCPU-minutes."]}}